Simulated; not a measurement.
{"formula": "Ba2ScIrO6", "space_group": "Fm-3m", "property": "magnetic ordering temperature, exchange couplings and magnons", "method": {"name": "r²SCAN linear response, with a classical Monte Carlo", "program": "The DFT code and UppASD 6.0.2"}, "notes": ["These values belong to the calculated collinear order, which may well not be the real one, and another order would have others.", "The spins are turned slightly, with all the electrons free to relax, and the energy is mapped on E = −Σ J e·e over pairs of unit vectors, so a positive J favours parallel spins.", "The Curie–Weiss temperature is much rougher than an ordering temperature, and can have the wrong sign where couplings compete.", "A coupling's neighbours are the number of such pairs that an atom of its first site has, on average.", "The values leave out spin–orbit coupling.", "The remaining notes are on the crystal's structure and ground state.", "Without a U, r²SCAN can turn an insulating oxide or halide with moments into a metal.", "The magnetic orders were compared without spin–orbit coupling, which is strong on Ir, and can change which is lowest.", "r²SCAN can give a metal moments that are too large, or that the real one lacks, and can choose the wrong order."], "caution": "Some of these results are doubtful; see the notes after them.", "values": {"curie_temperature_K": 233, "mean_field_temperature_K": 318, "curie_weiss_temperature_K": 318, "model_keeps_the_order": true, "magnon_bandwidth_meV": 126, "spin_wave_stiffness_meV_Å2": 331, "exchange_stiffness_pJ_per_m": 2.0, "mean_spins_with_what_they_induce_μB": {"Ir": 2.0}, "chief_couplings": [{"pair": "Ir–Ir", "distance_Å": 5.76, "neighbours": 12, "J_meV": 8.3}, {"pair": "Ir–Ir", "distance_Å": 8.14, "neighbours": 6, "J_meV": -2.1}, {"pair": "Ir–Ir", "distance_Å": 9.98, "neighbours": 24, "J_meV": -0.2}]}, "structure": {"cell": {"a": 8.145}, "sites": [["Ba", "8c", 0.25, 0.25, 0.25], ["Sc", "4a", 0, 0, 0], ["Ir", "4b", 0.5, 0.5, 0.5], ["O", "24e", 0.2577, 0, 0]], "relaxed_in": "r²SCAN", "starting_structure": "a calculated one from the Materials Project"}, "ground_state": {"method": "r²SCAN", "program": "dft", "energy_above_hull_meV_per_atom": 0, "magnetic_order": "ferromagnetic"}, "notes_on_the_results": {"notes": ["An oxide or a halide without a gap is often a false metal, whose couplings can be far from the real crystal's.", "In this calculation it is a metal. The moment on O (0.15 μB) counts as induced, and not as a spin. Induced moments are by Hirshfeld's partitioning.", "All of one atom's couplings add up to: Ir +82.1 meV. The model fades them out between 12 and 24 Å, and each sum is of the faded ones, though the chief couplings are given whole.", "In the model this order is stable against every small turn, so no spiral, canting or other order lies lower.", "The magnons are from linear spin-wave theory without anisotropy. The higher magnons would be broadened by the electrons' spin flips.", "The response is on a k-mesh of 729 points, with a smearing of 0.1 eV.", "A metal's distant couplings converge slowly. In our test on 142 metals of up to 16 atoms, by the force theorem, a k-mesh 1.5 times as fine, with the couplings faded out by 36 Å, changed the mean-field temperature by a median 1%. It changed those stiffnesses and magnon speeds that we would give as values by a median 3%, and one in ten by over 14%, and it reversed the order's stability against small turns in 9 of the metals.", "The remaining notes are on the crystal's structure and ground state.", "The Ir ions lie on a symmetry axis and, by a rough count from the net moment, may have their d level partly filled. Uniform strains that split it led to no clearly lower state, but no run started from a Jahn–Teller distortion that alternates from ion to ion. So r²SCAN could have missed a gap that needs such a distortion, or an order of the orbitals or charges.", "By the formula's charges, its Ir has four 5d electrons, and in an octahedron spin–orbit coupling usually leaves such an ion with no moment (J = 0). So the real crystal may well have no moments on Ir, and no order of them. In our tests K₂OsBr₆ and Ba₂YIrO₆ kept their moments even with the coupling, though both are really non-magnetic (Warzanowski et al., doi:10.1103/PhysRevB.108.125120, 2023; and Hammerath et al., arXiv:1707.06027, 2017)."]}, "run_times": {"this_property": ["r²SCAN single point with exchange couplings (10 atoms, 9×9×9 k-mesh, spin-polarised): 3.4 min on 4 vCPUs (Intel Xeon).", "UppASD, classical Heisenberg Monte Carlo temperature scan with the model's ground state and spin waves (1 spin and 214 couplings per cell, supercells of some thousands of spins): 2.9 min on 2 vCPUs (AMD EPYC).", "Together these used 19 vCPU-minutes."]}}